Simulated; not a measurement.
{"formula": "Hf2MnSi2", "space_group": "P4/mbm", "property": "plasma frequency and Fermi velocity", "method": {"name": "r²SCAN", "program": "The DFT code and BoltzTraP2 26.3.1", "known_error": "In our tests on 28 metals, its plasma frequencies missed the measured ones by 13% in the median and were mostly too high, most of all in the magnets Fe and FeSn, at 1.7 and 2.6 times the measured."}, "notes": ["BoltzTraP2 interpolated the bands from 130 irreducible k-points. The sums over the Fermi surface are at 300 K, without spin–orbit coupling. The plasma frequency is Drude's, unscreened. All electrons are taken to have one mean free path λ, which isn't calculated. Correlations that make electrons heavier are left out.", "These are the figures of the magnetic order that is given, and can change much with that order.", "The remaining notes are on the crystal's structure and ground state.", "r²SCAN can give a metal moments that are too large, or that the real one lacks, and can choose the wrong order."], "caution": "The crystal's structure or ground state is in some doubt; see the notes after the results.", "values": {"plasma_frequency_eV": 2.97, "rms_fermi_velocity_1e5_m_per_s": 3.61, "resistivity_times_mean_free_path_1e-16_ohm_m2": 21.1, "lowest_plasma_frequency_eV": 2.53, "highest_plasma_frequency_eV": 3.17, "resistivity_times_mean_free_path_along_best_axis_1e-16_ohm_m2": 18.8, "resistivity_times_mean_free_path_along_worst_axis_1e-16_ohm_m2": 27.6, "spin_polarisation_of_current_percent": -14}, "structure": {"cell": {"a": 6.491, "c": 3.879}, "sites": [["Hf", "4g", 0.1741, 0.6741, 0], ["Mn", "2b", 0, 0, 0.5], ["Si", "4h", 0.3706, 0.8706, 0.5]], "relaxed_in": "r²SCAN", "starting_structure": "a calculated one from the Alexandria database"}, "ground_state": {"method": "r²SCAN", "program": "dft", "energy_above_hull_meV_per_atom": 53, "magnetic_order": "ferromagnetic"}, "notes_on_the_results": {"notes": ["The plasma frequency is 3.17 eV in the ab plane and 2.53 along c, with a root mean square of 2.97.", "The resistivity times λ is 18.8 × 10⁻¹⁶ Ω m² in the ab plane and 27.6 along c, with a harmonic mean of 21.1.", "The mean plasma frequency is 1.95 eV for the majority spin and 2.24 eV for the minority spin, which add in squares. In these sums the two spins have 0.16 and 0.26 states per eV and atom, with root-mean-square velocities of 3.86 and 3.45 × 10⁵ m/s. With one relaxation time, the current's spin polarisation is 14%, in favour of the minority spin.", "The remaining notes are on the crystal's structure and ground state.", "Another structure of this formula, one from OQMD in space group C2/m, lies 12 meV per atom below the crystal."]}, "run_times": {"this_property": ["r²SCAN single point with band energies, 3 runs (10 atoms, 512 k-points, spin-polarised): from 22 s (bands at 58 k-points) to 45 s (bands at 320 k-points) on 16 vCPUs (Intel Xeon), summing to 94 s.", "BoltzTraP2, band interpolation and Boltzmann transport, 2 runs (10 atoms, 10 bands): 3 s (58 irreducible k-points) and 6 s (130 irreducible k-points) on 4 vCPUs (AMD EPYC).", "Together these used 26 vCPU-minutes."]}}